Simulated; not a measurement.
{"formula": "Tb3Os", "space_group": "Pnma", "property": "plasma frequency and Fermi velocity", "method": {"name": "r²SCAN", "program": "Our DFT code and BoltzTraP2 26.3.1", "known_error": "In our tests on 28 metals, its plasma frequencies missed the measured ones by 13% in the median and were mostly too high, most of all in the magnets Fe and FeSn, at 1.7 and 2.6 times the measured."}, "notes": ["BoltzTraP2 interpolated the bands from 612 irreducible k-points. The sums over the Fermi surface are at 300 K, without spin–orbit coupling. The plasma frequency is Drude's, unscreened. All electrons are taken to have one mean free path λ, which isn't calculated. Correlations that make electrons heavier are left out.", "The remaining notes are on the crystal's structure and ground state.", "Tb is calculated as trivalent, with its 4f electrons held in the core, so their moment and levels are left out. Its PAW file is pslibrary's, regenerated with an added f projector that was set by agreement with VASP.", "The ground state's values with spin–orbit coupling are our DFT code's without it, plus the changes that VASP finds in r²SCAN, since our DFT code can't add it with our PAW files that hold 4f electrons in the core."], "values": {"plasma_frequency_eV": 2.05, "rms_fermi_velocity_1e5_m_per_s": 2.61, "resistivity_times_mean_free_path_1e-16_ohm_m2": 33.3, "lowest_plasma_frequency_eV": 1.99, "highest_plasma_frequency_eV": 2.13, "resistivity_times_mean_free_path_along_best_axis_1e-16_ohm_m2": 31.9, "resistivity_times_mean_free_path_along_worst_axis_1e-16_ohm_m2": 34.8}, "structure": {"cell": {"a": 7.369, "b": 9.093, "c": 6.367}, "sites": [["Tb", "4c", 0.043, 0.25, 0.1301], ["Tb", "8d", 0.1738, 0.0641, 0.67], ["Os", "4c", 0.3851, 0.25, 0.9635]], "relaxed_in": "r²SCAN", "starting_structure": "a calculated one from the Materials Project"}, "ground_state": {"method": "r²SCAN", "program": "our DFT code", "energy_above_hull_meV_per_atom": 0, "magnetic_order_without_4f_moments": "none"}, "notes_on_the_results": {"notes": ["The plasma frequency is 2.13 eV along a, 2.01 along c and 1.99 along b, with a root mean square of 2.05. On their own k-mesh, these sums have 0.63 states per eV and atom at the Fermi level.", "The resistivity times λ is 31.9 × 10⁻¹⁶ Ω m² along c, 33.3 along a and 34.8 along b, with a harmonic mean of 33.3."]}, "run_times": {"this_property": ["Our DFT code, r²SCAN single point with band energies, 7 runs (16 atoms, 120 k-points): from 15 s (bands at 42 k-points) to 53 s (bands at 612 k-points) on 16 vCPUs (AMD EPYC), summing to 3.9 min.", "BoltzTraP2, band interpolation and Boltzmann transport, 4 runs (16 atoms): from 3 s (11 bands, 42 irreducible k-points) to 4 s (12 bands, 612 irreducible k-points) on 4 vCPUs (AMD EPYC), summing to 13 s.", "Together these used 63 vCPU-minutes."]}}